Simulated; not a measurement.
{"formula": "RbAgPb2Br6", "space_group": "R3", "property": "refractive index and optical absorption", "method": {"name": "r²SCAN with spin–orbit coupling, by independent particles, with the shift that would give HSE06's gap without the coupling, and without excitons, local fields or phonons", "program": "dft", "known_error": "In our tests it missed 15 measured gaps of compounds of Tl, Pb or Bi by 0.4 eV on average, mostly too low, and eight refractive indices were 4% too high."}, "notes": ["Each transition is smeared by 0.1 eV, which limits how well an onset is placed.", "If this is a halide perovskite, its gap with the coupling is far too narrow: in our tests by 0.5 eV with germanium, and in static cubic cells by 1.1 to 2.1 with tin and 1.5 with lead.", "The remaining notes are on the crystal's structure and ground state.", "r²SCAN+rVV10 puts Cu's and Ag's filled d levels too high, so such a compound's gap is typically 1 to 2 eV too narrow, and can close.", "With spin–orbit coupling a gap in r²SCAN+rVV10 is usually too narrow, so it needn't be nearer the real one than the gap without."], "values": {"refractive_index_at_long_wavelengths": 2.15, "electronic_permittivity": 4.6, "refractive_index_at_589_nm": 2.34, "refractive_index_at_589_nm_by_polarisation": {"across c": 2.35, "along c": 2.34}, "birefringence_at_long_wavelengths": 0.008, "birefringence_at_589_nm": 0.009, "abbe_number": null, "onset_of_direct_absorption_at_1_per_μm_eV": 2.42, "onset_above_band_gap_eV": 0.07, "onset_of_direct_absorption_at_10_per_μm_eV": 2.92, "direct_absorption_at_589_nm_per_μm": 0, "efficiency_of_an_ideal_solar_cell_0.5_μm_thick_by_direct_absorption_percent": 13.1}, "structure": {"cell": {"a": 7.709, "c": 20.451}, "sites": [["Rb", "3a", 0, 0, 0], ["Ag", "3a", 0, 0, 0.4802], ["Pb", "3a", 0, 0, 0.2814], ["Pb", "3a", 0, 0, 0.7948], ["Br", "9b", 0.013, 0.332, 0.5468], ["Br", "9b", 0.0223, 0.607, 0.05]], "relaxed_in": "r²SCAN+rVV10", "starting_structure": "a calculated one from the Alexandria database"}, "ground_state": {"method": "r²SCAN+rVV10", "program": "dft", "energy_above_hull_meV_per_atom": 76, "magnetic_order": "none"}, "notes_on_the_results": {"notes": ["Every transition is moved up by 0.37 eV, which without the coupling would make the least direct gap 3.46 eV, as in HSE06. The coupling narrows r²SCAN's least direct gap by 1.04 eV, to 2.05 eV, which the shift makes 2.42 eV. It narrows r²SCAN's band gap by 0.99 eV, and the same change turns the 3.34 eV in HSE06 into 2.35 eV.", "Up to 9 eV, the mean ε₂, smoothed by 0.1 eV, has peaks of 4.8 at 4.5 eV and 3.4 at 8.0 eV.", "The mean index rises by 0.2349 from 656 to 486 nm, for an Abbe number of 5.7, which doesn't count, since the crystal absorbs at or near those wavelengths.", "Sunlight (AM1.5G) offers 8.3 mA/cm² above the band gap of 2.35 eV, of which a film 500 nm thick on a mirror, with no reflection at its front, absorbs 7.0 by direct transitions. With only the radiative loss of a perfect absorber with that gap, a film's efficiency would be 13.1%.", "Without the coupling, by the same functional and shift, absorption would reach 1 per μm at 3.46 eV, which is 0.12 eV above its band gap of 3.34 eV; the index at 589 nm would be 2.20; the Abbe number would be 12.0; a film's efficiency would be 1.4%."]}, "run_times": {"this_property": ["r²SCAN single point, 2 runs (10 atoms): 4 s (3×3×3 k-mesh) and 7 s (5×5×5 k-mesh) on 4 vCPUs (AMD EPYC).", "r²SCAN single point with band energies, 6 runs (10 atoms, 3×3×3 k-mesh): from 5 s (bands at 8 k-points) to 10 s (bands at 42 k-points) on 4 vCPUs (AMD EPYC), summing to 48 s.", "HSE06 single point with band energies (10 atoms, 3×3×3 k-mesh, bands at 5 k-points): 27 s on 16 vCPUs (Intel Xeon).", "r²SCAN+SOC single point with band energies (10 atoms, 3×3×3 k-mesh, with a search for the band edges over many further k-points): 7 s on 16 vCPUs (Intel Xeon).", "r²SCAN+SOC single point with independent-particle optics (10 atoms, 4×4×4 k-mesh, 12×12×12 k-mesh for the optics, 218 bands): 15 min on 16 vCPUs (Intel Xeon).", "r²SCAN single point with independent-particle optics (10 atoms, 4×4×4 k-mesh, 12×12×12 k-mesh for the optics, 109 bands): 93 s on 16 vCPUs (Intel Xeon).", "r²SCAN single point with independent-particle optics (10 atoms, 4×4×4 k-mesh, 109 bands, k·p interpolation between the k-points): 29 s on 4 vCPUs (AMD EPYC).", "Together these used 4.6 vCPU-hours."]}}